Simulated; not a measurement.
{"formula": "Nb4SnB2As", "space_group": "P-6m2", "property": "relaxed structure and formation energy", "method": {"name": "r²SCAN", "program": "dft", "known_error": "On alloys and other crystals with few anions or none in our tests, it missed measured formation enthalpies by 0.05 eV per atom and volumes by 1.5% on average. Its competing phases and elements may have used any of our builds. Put on one zero, their energies agreed within 0.13 meV per atom in nine of ten, but about one magnetic run in fifty ended in another state."}, "notes": ["A learned potential took the relaxation's first steps, and DFT finished it. No distortion of lower symmetry was looked for, except any that an order of spins or orbitals brings, so the crystal may be unstable against one.", "The values with spin–orbit coupling rest on a further run, with no atom moved. All the others leave it out.", "The hull is built from a list of measured and predicted phases of these elements, in the same method. Most of those were relaxed by a learned potential and then loosely by DFT, which in a few left the potential's cell as it was.", "In our tests the cohesive energies of 22 transition metals missed by 0.4 eV per atom on average, and a compound carries its elements' errors in proportion.", "The states at the Fermi level are averaged over about 0.1 eV.", "A label such as Nb1 counts that element's sites, in the structure's order.", "Our list of phases has no other structure of this formula, so none was compared.", "r²SCAN puts grey tin, the reference for Sn, about 0.1 eV per atom too far below white tin, the metal (against the real difference in Mehl et al., arXiv:2010.07168). So a metal's formation energy can be about 0.1 eV too high for each Sn atom, as our fit to measured intermetallics also finds, with a wide scatter. That changes its energy above the hull only where elemental Sn is a competing phase."], "values": {"formation_energy_eV_per_atom": -0.645, "energy_above_hull_meV_per_atom": 42, "cohesive_energy_eV_per_atom": 6.17, "band_gap_eV": 0.0, "states_at_fermi_level_per_eV_per_atom": 0.36, "unenhanced_sommerfeld_coefficient_mJ_per_K2_per_mol_of_atoms": 0.85, "density_g_per_cm3": 7.76, "volume_Å3_per_atom": 15.69, "magnetic_order": "none", "formation_energy_with_spin_orbit_eV_per_atom": -0.646, "band_gap_with_spin_orbit_eV": 0.0, "states_at_fermi_level_with_spin_orbit_per_eV_per_atom": 0.37, "dimensions_of_bonding": 3, "is_polar": false, "nearest_neighbours_Å": {"Nb–B": 2.27, "Nb–As": 2.64, "Nb–Sn": 2.96}, "neighbours": {"Nb1": "3 B at 2.29 Å, 3 As at 2.64 Å and 9 Nb (3 at 3.09 and 6 at 3.35 Å) [NbB₃As₃ octahedron, angles 79 to 94°]", "Nb2": "3 B at 2.27 Å, 3 Sn at 2.96 Å and 9 Nb (3 at 3.09 and 6 at 3.35 Å)", "Sn": "6 Nb at 2.96 Å and 6 Sn at 3.35 Å [anticuboctahedron]", "B": "6 Nb (3 at 2.27 and 3 at 2.29 Å)", "As": "6 Nb at 2.64 Å"}, "lowest_mixture_of_other_formulas": [{"formula": "Nb5B2As", "space_group": "I4/mcm", "share_of_atoms": 0.5, "formation_energy_eV_per_atom": -0.75, "structure_is_from": "Alexandria"}, {"formula": "NbB", "space_group": "Cmcm", "share_of_atoms": 0.25, "formation_energy_eV_per_atom": -0.851, "structure_is_from": "the Materials Project"}, {"formula": "NbAs", "space_group": "I4_1md", "share_of_atoms": 0.125, "formation_energy_eV_per_atom": -0.792, "structure_is_from": "the Materials Project"}, {"formula": "Sn", "share_of_atoms": 0.125}], "energy_above_that_mixture_meV_per_atom": 42}, "structure": {"cell": {"a": 3.352, "c": 12.902}, "sites": [["Nb", "2g", 0, 0, 0.3606], ["Nb", "2h", "1/3", "2/3", 0.1737], ["Sn", "1a", 0, 0, 0], ["B", "2i", "2/3", "1/3", 0.2651], ["As", "1d", "1/3", "2/3", 0.5]], "relaxed_in": "r²SCAN", "before_relaxation": {"source": "a calculated one from the Open Quantum Materials Database", "space_group": "P-6m2", "cell": {"a": 3.352, "c": 13.029}, "sites": [["Nb", "2g", 0, 0, 0.3607], ["Nb", "2h", "1/3", "2/3", 0.174], ["Sn", "1a", 0, 0, 0], ["B", "2i", "2/3", "1/3", 0.2654], ["As", "1d", "1/3", "2/3", 0.5]]}}, "notes_on_the_results": {"notes": ["Through its 3 As, Nb1 shares a face with 1 Nb, and corners with 12 Nb (Nb–As–Nb 79 to 137°). That count leaves out Sn and B.", "The formation energy is relative to bcc Nb, grey Sn, α-rhombohedral B and black As (not its usual form).", "No lower state came from starting with parallel spins."]}, "run_times": {"relaxation_and_ground_state": ["The learned potential PET-MAD, first guess at the structure, which DFT may not use (8 atoms): 19 s on 4 vCPUs (Intel Xeon).", "r²SCAN single point, 5 runs (8 atoms): from 8 s (363 k-points, light settings) to 17 s (900 k-points) on 4 vCPUs (AMD EPYC), summing to 58 s.", "r²SCAN relaxation (8 atoms, 363 k-points, 5 steps): 13 s on 4 vCPUs (AMD EPYC).", "r²SCAN relaxation (8 atoms, 900 k-points, 4 steps): 11 s on 16 vCPUs (AMD EPYC).", "r²SCAN single point with band energies (8 atoms, 432 k-points, bands at 150 k-points): 22 s on 4 vCPUs (AMD EPYC).", "r²SCAN single point with density of states (8 atoms, 243 k-points, 1,944-point k-mesh for the density of states): 19 s on 4 vCPUs (AMD EPYC).", "r²SCAN+SOC single point with density of states (8 atoms, 243 k-points, 1,944-point k-mesh for the density of states): 18 s on 16 vCPUs (AMD EPYC).", "Together these used 16 vCPU-minutes."]}}